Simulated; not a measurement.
{"property": "migration barrier of a dopant or an impurity", "host": "Al2O3", "host_structure": "corundum", "guest": "Au", "defect": "interstitial Au", "charge": -1, "unpaired_electrons": 0, "choice_of_charge": "A rough first look in r²SCAN tried the charges +3, +1 and −1. This one was taken as the lowest of those over part of the gap. It needn't be the stable one at a given Fermi level.", "definition": "The highest point of the lowest path that was found on which the guest can travel without end in at least one direction, counted from the defect's lowest form (a form is a relaxed local minimum), at a fixed charge and spin. As for diffusion in equilibrium, the path needn't pass through that form, though a guest that starts there has to get out of it first. The guest may take a host atom's site while that atom stays beside it (within 3.3 Å for the lowest form, unless the path has a lower one, and about 4.7 Å on the way, or 0.3 Å more in the larger cell). It leaves out the energy to form the defect, and any trapping at others.", "method": "Plane-wave PAW DFT in our DFT code, on the host's r²SCAN lattice, with the supercell fixed and all atoms free. Forms were relaxed from many starts and joined by climbing-image elastic bands, in r²SCAN at 420 eV, in 80 sites with one mean-value k-point. The search then went on from its low forms and hops in 270 sites with the Γ point. In all it took 197 relaxations and 171 bands in r²SCAN. r²SCAN's barrier is from single points on the deciding structures, at 520 eV with one mean-value k-point. HSE06's adds to each of those the change from r²SCAN to HSE06 in the 80-site cell, where both relaxed the forms and the bands. HSE06 had no search of its own. The barrier has no spin polarisation. Single points at 420 eV, with the searches' k-points, then tested the lowest form and the highest saddle against r²SCAN's triplet and, if that lay under 2.5 eV above, against a start with opposite spins. Warnings about magnetism can come from those. A charged cell has a uniform background, and no correction, which would nearly cancel in a barrier. There is no zero-point, thermal, spin–orbit or added dispersion term.", "known_errors": "Against measured barriers of interstitials, r²SCAN missed 13 in covalent semiconductors, mostly silicon, by 0.11 eV on average (at worst 0.75 too low); 5 of H, Li and He in TiO₂, SnO₂ and In₂O₃ by 0.42 eV on average (at worst 1.15 too low); and 10 loosely measured ones, most in nitrides, by 0.43 eV on average (at worst 1.15 too low). HSE06 did about as well. None was of a halogen or in HfO₂, ZrO₂ or Al₂O₃, and a measured barrier can include trapping or be along a harder direction. The search can miss a lower form or path. A second one, with other random starts and twice the effort, moved 3 of 97 barriers by over 0.1 eV. VASP, on the same structures, came within 0.02 eV of 18 r²SCAN barriers of closed-shell defects in hosts with a gap, on average, and 0.11 at worst.", "doubts": ["Some of these results are doubtful; see the notes after them."], "migration_barrier_eV": {"r2SCAN": 1.2, "HSE06": 1.14}, "r2SCAN_barrier_is_for_travel": "in all three dimensions", "directions": {"about": "These are r²SCAN's as relaxed, and those by extent count from form A. Directions and planes are in the conventional cell, and stand for their equivalents, which together may span more dimensions than one path does. All but the lowest had a lighter search, and so are upper bounds.", "r2SCAN_barriers_by_extent_of_travel_eV": {"in all three dimensions": 1.2}}, "path": {"about": "Structures and energies here are r²SCAN's as relaxed, before the final single points, and energies count from form A. A letter stands for all of a form's copies by symmetry, and a hop may be taken either way. Up to five of the lowest forms are listed, with those on the path. Other atoms than those named may lie well off their sites.", "forms": {"A": {"r2SCAN_energy_eV": 0.0, "is": "Au 0.6 Å from a site of O, with a displaced O atom 2.8 Å from it. Nearest to the guest are 3 Al at 2.27 to 2.37 Å, 1 O at 2.29 Å, 5 O at 2.57 to 2.82 Å and 1 Al at 2.61 Å."}, "B": {"r2SCAN_energy_eV": 0.07, "is": "Au 0.7 Å from a site of O, with a displaced O atom 2.7 Å from it. Nearest to the guest are 3 Al at 2.27 to 2.30 Å, 1 O at 2.27 Å, 5 O at 2.49 to 2.77 Å and 1 Al at 2.59 Å."}, "C": {"r2SCAN_energy_eV": 0.14, "is": "Au between the sites. Nearest to the guest are 4 Al at 2.26 to 2.40 Å, 5 O at 2.26 to 2.54 Å and 2 O at 2.74 to 2.76 Å."}, "D": {"r2SCAN_energy_eV": 0.2, "is": "Au between the sites, with a displaced O atom 2.6 Å from it. Nearest to the guest are 3 Al at 2.21 to 2.33 Å, 6 O at 2.25 to 2.71 Å and 1 Al at 2.61 Å."}, "E": {"r2SCAN_energy_eV": 0.29, "is": "Au 0.4 Å from a site of O, with a displaced O atom 2.6 Å from it. Nearest to the guest are 4 Al at 2.30 to 2.49 Å and 4 O at 2.42 to 2.67 Å."}, "F": {"r2SCAN_energy_eV": 0.4, "is": "Au 0.8 Å from a site of O, with a displaced O atom 2.8 Å from it. Nearest to the guest are 3 Al at 2.25 to 2.31 Å, 2 O at 2.30 Å, 3 O at 2.55 to 2.79 Å and 1 Al at 2.65 Å."}, "G": {"r2SCAN_energy_eV": 0.86, "is": "Au 0.7 Å from a site of O, with a displaced O atom 2.8 Å from it. Nearest to the guest are 3 Al at 2.25 to 2.33 Å, 2 O at 2.28 to 2.36 Å, 1 Al at 2.54 Å, 5 O at 2.57 to 2.81 Å and at least 1 Al at 2.76 Å."}}, "hops": [{"hop": 1, "between": ["A", "F"], "largest_moves": "O by 1.2 Å, O by 1.2 Å and Au by 0.4 Å", "r2SCAN_energies_along_it_eV": [0.0, 0.3, 0.85, 0.65, 0.4]}, {"hop": 2, "between": ["G", "F"], "largest_moves": "O by 1.5 Å and O by 1.1 Å", "r2SCAN_energies_along_it_eV": [0.86, 0.93, 0.86, 0.76, 0.59, 0.4]}, {"hop": 3, "between": ["D", "G"], "largest_moves": "Au by 1.6 Å and O by 1.2 Å", "r2SCAN_energies_along_it_eV": [0.2, 0.36, 0.96, 1.12, 1.2, 1.04, 0.86], "is_the_highest": true}, {"hop": 4, "between": ["C", "D"], "largest_moves": "O by 0.8 Å and O by 0.7 Å", "r2SCAN_energies_along_it_eV": [0.14, 0.23, 0.27, 0.26, 0.2]}, {"hop": 5, "between": ["C", "C"], "largest_moves": "O by 1.1 Å and Au by 0.8 Å", "r2SCAN_energies_along_it_eV": [0.14, 0.3, 0.38, 0.3, 0.14]}, {"hop": 6, "between": ["D", "A"], "largest_moves": "O by 1.1 Å and Au by 0.6 Å", "r2SCAN_energies_along_it_eV": [0.2, 0.57, 0.43, 0.11, 0.0]}], "a_sequence_of_hops_that_repeats": [1, 2, 3, 4, 5, 4, 6], "at_the_highest_saddle": "Nearest to the guest are 4 Al at 2.22 to 2.41 Å and 5 O at 2.28 to 2.74 Å.", "in_HSE06": "Its value is from another path than this one, which comes close in r²SCAN."}, "r2SCAN_as_relaxed_by_sites_in_the_supercell_eV": {"80": 1.08, "270": 1.2, "80, for the larger cell's form and saddle": 1.08}, "structures": {"about": "The cells are the host's r²SCAN ones. The atoms are those within 4.5 Å of the guest, in Å from it, as r²SCAN relaxed them. The saddle needn't lie beside the lowest form.", "space_group": "R-3c (167)", "conventional_cell_ang": [[4.759, 0.0, 0.0], [-2.379, 4.121, 0.0], [0.0, 0.0, 12.995]], "supercell_ang": [[-7.138, -12.364, 0.0], [-7.138, 12.364, 0.0], [0.0, -8.242, -12.995]], "lowest_form": ["Au 0.00 0.00 0.00", "Al 0.63 -1.56 1.52", "Al -2.05 0.02 -1.02", "O 1.37 0.04 -1.84", "Al 0.92 2.19 0.03", "O -1.10 1.22 -1.98", "Al -1.88 -0.06 1.81", "O -1.18 -1.53 -1.75", "O 2.25 -1.29 0.54", "O 2.38 1.31 0.54", "O 0.12 2.32 1.61", "O -2.62 1.25 0.44", "O -2.62 -1.29 0.45", "O -0.20 -2.91 0.51", "Al 0.52 -1.41 -2.60", "O 1.31 -0.13 2.71", "Al 2.93 0.00 -0.86", "O -0.63 2.99 -0.31", "O -0.90 -1.44 2.68", "Al 0.49 1.34 -2.95", "Al -1.86 -2.76 -0.37", "Al -1.70 2.74 1.13", "O -1.34 1.25 2.90", "O 1.30 2.68 -1.71", "Al 2.97 -0.01 1.84", "O 1.44 -2.75 -1.68", "Al 0.48 1.47 3.25", "O -0.18 -0.15 -3.91", "Al 2.91 -2.76 -0.36", "O -3.64 0.10 -1.74", "O 1.29 -2.73 2.70", "Al -1.85 2.77 -2.52", "Al 0.52 -4.12 -0.84", "O 3.65 -1.50 -1.69", "Al 0.52 -1.34 4.07", "O 3.84 1.38 -1.68", "Al 3.09 2.77 1.52", "O -3.55 -0.16 2.63", "O 1.91 3.95 0.51", "Al 0.34 4.29 -1.05", "O 1.76 2.86 2.89", "O 4.41 -0.03 0.48"], "highest_saddle": ["Au 0.00 0.00 0.00", "Al -0.91 1.95 -0.57", "Al -0.87 -1.46 1.47", "O 0.65 -1.67 -1.41", "Al 1.76 0.21 -1.49", "Al 1.74 0.15 1.66", "O -1.49 0.35 -1.93", "O 0.70 1.72 -1.86", "O -2.40 -1.11 0.41", "O 2.45 -1.15 0.43", "O 2.44 1.46 0.34", "O -0.02 -2.82 0.56", "O -2.45 1.52 0.31", "O 0.72 -1.23 2.61", "Al -0.61 -1.18 -2.67", "O -1.49 0.02 2.58", "Al 1.66 -2.62 -0.35", "O 0.95 1.66 2.51", "O 0.02 3.18 0.33", "Al -3.11 0.20 -1.00", "O 1.24 -0.45 -3.00", "Al -3.11 0.19 1.68", "O -1.67 -2.56 -1.81", "Al 1.68 2.92 1.17", "Al -0.74 1.61 -3.25", "Al -0.70 1.54 3.34", "O -1.49 2.99 -1.88", "O 3.47 0.31 -1.86", "O -1.48 -2.59 2.66", "Al -3.09 -2.58 -0.50", "Al -0.70 -3.92 -0.95", "O -1.63 2.93 2.49", "O 3.34 0.07 2.54", "Al -0.70 -1.19 3.97", "Al 1.70 -2.42 -3.12", "Al 4.06 1.57 -0.49", "Al 1.68 3.01 -2.70", "O -0.26 0.33 -4.37", "O 0.96 -3.93 -1.74", "O 3.13 -2.51 -1.83", "O -3.82 -1.28 -1.81", "Al 4.08 -1.20 1.19", "Al -0.71 -4.06 1.73", "Al -3.12 2.98 1.21"]}, "notes_on_the_results": {"doubts": ["In r²SCAN a form with the displaced host atom further from the guest, or the host further rearranged, lies up to 0.1 eV below the lowest compact form. It isn't the zero here, so the barrier may be too low by that much, or the defect may break up before it travels."]}, "warnings_in_any_run_including_those_set_aside": {"cutoff_below_recommended": "The cutoff of 420 eV is below the recommended 500 eV.", "lost_moment": "An atom or the cell lost its initial magnetic moment.", "changed_spin": "The magnetic moment of an atom or the cell changed by 0.1 Bohr magnetons between two SCF runs.", "changed_orbitals": "An atom's p, d or f electrons moved to other orbitals or atoms between two SCF runs.", "neb_end_point": "The last end point is at least 0.189 eV higher than another geometry on the same side of the energy maximum, so the barrier from this end point is underestimated."}, "run_times": ["a first look at one charge, with several r²SCAN relaxations side by side, in our DFT code (81 atoms): 267 s on 16 vCPUs (AMD EPYC).", "a stretch of the search, which is many r²SCAN relaxations and elastic bands, in our DFT code, 4 runs (81 to 271 atoms): 194 to 6,312 s each on 16 vCPUs (AMD EPYC).", "r²SCAN single point, in our DFT code, 2 runs (81 atoms): 12 s each on 16 vCPUs (AMD EPYC).", "r²SCAN single point, at the higher cutoff and on the finer mesh, in our DFT code, 7 runs (271 atoms): 37 to 48 s each on 16 vCPUs (AMD EPYC).", "relaxations in r²SCAN and then in HSE06, in our DFT code, 3 runs (81 atoms): 38 to 47 s each on 16 vCPUs (AMD EPYC).", "elastic bands in r²SCAN and then in HSE06, with their ends' relaxations, in our DFT code, 4 runs (81 atoms): 201 to 295 s each on 16 vCPUs (AMD EPYC).", "HSE06 single point, in our DFT code (81 atoms): 29 s on 16 vCPUs (AMD EPYC).", "r²SCAN single points that test a closed shell against spin-polarised states, in our DFT code, 3 runs (81 to 271 atoms): 32 to 114 s each on 16 vCPUs (AMD EPYC)."]}